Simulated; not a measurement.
{"formula": "CaHfSe3", "space_group": "P6_3/mmc", "property": "optical response and colour of a metal", "method": {"name": "r²SCAN+rVV10", "program": "dft", "known_error": "In our tests on 21 metals, its reflectance near 633 nm missed the measured one by 4 percentage points in the median, but by 19 to 28 in copper, TiN and AuAl₂, and in an earlier test by 38 in VN."}, "notes": ["The spectrum is that of independent particles, without local fields or spin–orbit coupling. The free electrons' damping isn't calculated, but taken as 0.1 eV. The transitions between bands are smeared by 0.1 eV, and their lifetimes, which would smooth peaks and dips, are left out.", "A reflectance is a flat surface's at normal incidence, and the colour is that of its mirror reflection in daylight. They and ε are means over polarisations. The film is free-standing and has that mean ε, and the sunlight is AM1.5G. The sphere is far smaller than the wavelength, and a value for a range is a mean over photon energy. The dip is the lowest clear local minimum from 390 to 750 nm, and its place is only rough."], "caution": "Some of these results are doubtful; see the notes after them.", "values": {"unscreened_plasma_energy_of_free_electrons_eV": null, "polarisation_of_plasmon_and_onset": "none, as they are those of the mean ε", "lowest_plasmon_eV": null, "interband_onset_eV": null, "reflectance_percent": {"450 nm": 33, "550 nm": 32, "633 nm": 28, "650 nm": 27}, "permittivity_at_633_nm": {"ε1": 10, "ε2": 3.4}, "dip_in_reflectance": {"wavelength_nm": 740, "reflectance_percent": 25}, "interband_ε2": {"0.5 eV": 4.5, "0.75 eV": 4.5, "1 eV": 8.5, "1.25 eV": 8.4, "1.5 eV": 3.4, "2 eV": 3.6, "3 eV": 8.1, "5 eV": 7.0}, "colour_CIELAB": {"L*": 63, "a*": -5, "b*": -2, "C*": 6}, "sunlight_absorbed_by_an_opaque_piece_percent": 69, "daylight_through_a_10_nm_film_percent": 51, "width_of_hyperbolic_range_eV": 0.0, "absorption_of_a_small_sphere_in_water_um2_per_um3": {"400 to 700 nm": 8.5, "700 to 1350 nm": 4.7}, "mean_interband_ε2_from_800_to_2500_nm": 6.3}, "structure": {"cell": {"a": 6.953, "c": 6.274}, "sites": [["Ca", "2c", "1/3", "2/3", 0.25], ["Hf", "2a", 0, 0, 0], ["Se", "6h", 0.8238, 0.6476, 0.25]], "relaxed_in": "r²SCAN+rVV10", "starting_structure": "a guess, made by putting other elements into a known structure and scaling its cell"}, "ground_state": {"method": "r²SCAN+rVV10", "program": "dft", "energy_above_hull_meV_per_atom": 359, "magnetic_order": "none"}, "notes_on_the_results": {"notes": ["In this method it is a semimetal, whose few free carriers depend on how the Fermi level is smeared. Their plasma energy comes out about 0.6 eV (0.7 across c and 0.6 along c), which is too rough to count as a value, and the plasmon gets none either.", "Up to 8 eV, the mean ε₂ of the transitions between bands has local peaks of 12 at 1.1 eV, 9.2 at 2.6 eV, 9.1 at 3.8 eV and 6.8 at 6.7 eV. It is already over 1 at 0.3 eV, the lowest energy that is looked at, so no onset is given.", "At 633 nm, by axis, ε is 12 + 4.4i across c and 6.8 + 1.5i along c. Depending on the polarisation, it reflects 32% across c and 21% along c, a contrast of 11 points.", "Between 0.5 and 5 eV, a small sphere of it in water absorbs with its most prominent peak at 1.48 eV, where its cross-section for each volume is 7.8 μm² per μm³ and ε is 0.16 + 6.1i for the polarisation that absorbs most. By 5 eV that cross-section has risen further, to 46. The sphere's plasmon needs ε₁ near −3.5 and a small ε₂.", "From 7.21 eV to 7.98 eV, ε₁ is negative for one polarisation and positive for another, and that is the widest of several such stretches. But to count as hyperbolic it has to be larger in size than ε₂ in both, and no such range is 0.05 eV wide. Within that stretch it comes nearest at 7.92 eV, where ε is −0.61 + 4.6i across c and 0.79 + 5.2i along c.", "The remaining notes are on the crystal's structure and ground state.", "The ground state's bands, in r²SCAN+rVV10, touch or overlap only slightly, and that functional can close a real gap."]}, "run_times": {"this_property": ["r²SCAN+rVV10 single point with independent-particle optics (10 atoms, 7×7×7 k-mesh, 93 empty bands): 48 min on 4 vCPUs (AMD EPYC)."]}}